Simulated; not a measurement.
{"formula": "LuNiSi3", "space_group": "Cmmm", "property": "the elastic constants, and the bulk, shear and Young's moduli, in a hybrid", "method": {"name": "small strains in a hybrid, starting from the crystal as relaxed in HSEsol", "program": "dft", "run_in": "HSEsol", "as_run": ["The DFT code strained the relaxed crystal in HSEsol. Its stresses are corrected for a coarse k-mesh by runs of r²SCAN. r²SCAN has next to no gap there, so a second coarse mesh checks that correction."], "in_general": "The crystal is strained slightly along each independent direction, in the hybrid that relaxed it and its own magnetic order. Each cell's atoms are relaxed on a coarse k-mesh, and r²SCAN's change of stress on a fine one corrects for that, except in a magnetic or correlated insulator, or where a strain nearly closes r²SCAN's gap. The moduli are Hill's means at 0 K. The DFT code relaxes the crystal and each strained cell's atoms, and gives the stresses. Our own scripts combine them and fit the constants.", "caveats": ["Those differ slightly, which adds to the error of any difference between the runs, and can by itself fail a check."]}, "structure": {"cell": {"a": 3.85, "b": 20.643, "c": 3.852}, "sites": [["Lu", "4i", 0, 0.1693, 0], ["Ni", "4j", 0, 0.3891, 0.5], ["Si", "4i", 0, 0.4434, 0], ["Si", "4j", 0, 0.0567, 0.5], ["Si", "4j", 0, 0.2822, 0.5]], "relaxed_in": "HSEsol", "starting_structure": "a calculated one, made by putting other elements into a structure from the Materials Project or the Crystallography Open Database and relaxing it with the learned potential PET-OMat"}, "values": {"bulk_modulus_in_GPa": 142, "shear_modulus_in_GPa": 100, "Young's_modulus_in_GPa": 243}, "notes_on_the_results": {"notes": ["The DFT code strained the relaxed crystal in HSEsol. Its stresses are corrected for a coarse k-mesh by runs of r²SCAN. r²SCAN has next to no gap there, so a second coarse mesh checks that correction.", "Elastic constants in GPa (atoms relaxed under strains of about 2%, x along a and y in the plane of a and b): C₁₁ = 276, C₁₂ = 85.7, C₁₃ = 59.1, C₂₂ = 344, C₂₃ = 69.6, C₃₃ = 243, C₄₄ = 91.0, C₅₅ = 90.0, C₆₆ = 106.", "A polycrystal, by Hill's mean: bulk modulus 142 GPa, shear modulus 100 GPa, Young's modulus 243 GPa, Poisson's ratio 0.21.", "With 216 k-points on the coarse mesh in place of 100, the bulk and shear moduli are 142 and 100 GPa, and single strains' stiffnesses move by up to 2%.", "Held at HSEsol's lattice and not its own, and with its atoms relaxed, r²SCAN gives a bulk modulus of 145 GPa and a shear modulus of 98.1 GPa."], "on_the_method": {"caveats": ["With 216 k-points on the coarse mesh in place of 100, the bulk and shear moduli are 142 and 100 GPa, and single strains' stiffnesses move by up to 2%."]}}, "run_times": {"this_calculation": ["r²SCAN relaxation in a fixed cell for the elastic constants, 7 runs (10 atoms, 15×15×15 k-mesh): from 2.5 min (5 steps) to 11 min (7 steps) on 16 vCPUs, summing to 37 min.", "HSEsol relaxation in a fixed cell for the elastic constants, 6 runs (10 atoms, 100 k-points): from 3.0 min (4 steps) to 7.3 min (6 steps) on 16 vCPUs, summing to 30 min.", "r²SCAN single point for the elastic constants, 12 runs (10 atoms): from 16 s (100 k-points) to 30 s (216 k-points) on 4 vCPUs (Intel Xeon), summing to 4.7 min.", "r²SCAN single point for the elastic constants, 6 runs (10 atoms, 15×15×15 k-mesh): 36 s to 1.8 min each on 16 vCPUs, summing to 6.7 min.", "HSEsol single point for the elastic constants, 6 runs (10 atoms, 216 k-points): 3.5 to 4.6 min each on 16 vCPUs (AMD EPYC), summing to 25 min.", "Together these used 27 vCPU-hours."]}}